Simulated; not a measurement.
{"formula": "ZnTe", "space_group": "F-43m", "property": "relaxed structure and ground state", "method": {"name": "r²SCAN-L", "program": "VASP 6.6.1", "in_general": "The crystal is relaxed with density functional theory in VASP, a plane-wave PAW code, using r²SCAN-L, a meta-GGA functional that takes the density's Laplacian in place of the orbitals' kinetic energy, with spin. DFT starts from a learned potential's guess (PET-MAD or PET-OMat) where that lies near the starting structure, and from the starting structure too where the guess goes far. A few collinear magnetic orders are tried wherever a moment survives, and the relaxation keeps the starting symmetry unless such an order lowers it. All this is at 0 K, for perfectly ordered crystals, without zero-point energy, spin–orbit coupling, a Hubbard U or long-range dispersion forces. VASP gives the energies, forces and stresses, and our own optimiser moves the atoms and the cell, with the stress corrected for the finite cutoff. With moments it converges badly in VASP at these settings. In our tests on 16 small magnets a tenth of its runs failed, and only four crystals had a result after four or more hours on 16 CPUs. Four elements that it doesn't take here converged in it to energies that seem too low by over 0.1 eV per atom, and a compound could do the same.", "caveats": ["Spin–orbit coupling, which is left out, may narrow this gap. In our tests on 257 tellurides, pooled over methods from PBE and r²SCAN to hybrids and G₀W₀, it took 0.2 eV off the gap in the median, and up to 0.6.", "In our tests this functional took one or more elements, which it isn't run on, to energies that seem too low by over 0.1 eV per atom. A compound could do the same."]}, "values": {"volume_Å3_per_atom": 28.76, "density_g_per_cm3": 5.57, "formation_energy_eV_per_atom": -0.536, "band_gap_eV": 1.57, "least_direct_gap_eV": 1.57, "magnetic_order": "none"}, "structure": {"cell": {"a": 6.128}, "sites": [["Zn", "4a", 0, 0, 0], ["Te", "4c", 0.25, 0.25, 0.25]], "relaxed_in": "r²SCAN-L", "starting_structure": "a measured one from the Crystallography Open Database", "before_relaxation": {"space_group": "F-43m", "cell": {"a": 6.079}, "sites": [["Zn", "4a", 0, 0, 0], ["Te", "4c", 0.25, 0.25, 0.25]]}}, "measured": ["Measured at an unlisted temperature: a = 6.089 Å (Juza et al., Zeitschrift für anorganische und allgemeine Chemie 285, 61, 1956; COD 1540181). The relaxed volume is 1.9% larger.", "The calculation began from the structure of COD 1523214 (Baudour et al., Journal of Physics and Chemistry of Solids, 1989, doi:10.1016/0022-3697(89)90493-9)."], "notes_on_the_results": {"notes": ["Relaxed ZnTe: space group F-43m, 2 atoms in the primitive cell, 28.76 Å³ per atom, 5.57 g/cm³", "Neighbours: Zn has 4 Te at 2.65 Å [ZnTe₄ tetrahedron]. Te has 4 Zn at 2.65 Å.", "Formation energy: −0.536 eV per atom, from hcp Zn (space group P6_3/mmc) and trigonal Te (space group P3_121).", "Magnetism: no moments survive from a start with parallel spins.", "Band gap (r²SCAN-L): 1.57 eV, direct, at Γ. Spin–orbit coupling, which is left out, may narrow this gap. In our tests on 257 tellurides, pooled over methods from PBE and r²SCAN to hybrids and G₀W₀, it took 0.2 eV off the gap in the median, and up to 0.6."]}, "run_times": {"this_calculation": ["VASP, r²SCAN-L single point, 2 runs (2 atoms): 26 s (7×7×7 k-mesh) and 29 s (5×5×5 k-mesh, spin-polarised, light settings) on 4 vCPUs (Intel Xeon).", "The learned potential PET-OMat, finite-difference Hessian to precondition DFT's relaxation (2 atoms): 9 s on 4 vCPUs (AMD EPYC).", "VASP, r²SCAN-L relaxation (2 atoms, 5×5×5 k-mesh, 3 steps): 1.7 min on 4 vCPUs (Intel Xeon).", "VASP, r²SCAN-L single point with band energies (2 atoms, 6×6×6 k-mesh, bands at 54 k-points): 57 s on 4 vCPUs (Intel Xeon).", "Together these used 15 vCPU-minutes."]}}